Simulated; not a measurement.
{"formula": "RuSi", "space_group": "Pnma", "property": "electric field gradients and quadrupole couplings", "method": {"name": "r²SCAN", "program": "dft", "known_error": "In our tests on 74 crystals, 83 quadrupole couplings of various elements lay typically 10% from the measured ones, and within 25% four times in five, though small ones can be far off."}, "notes": ["The gradients are for atoms at rest. Vzz is the tensor's principal value of largest size. A coupling is the size of eQVzz/h, for the isotope's tabulated quadrupole moment Q (Stone, IAEA, INDC(NDS)-0833, 2021)."], "caution": "Some of these results are doubtful; see the notes after them.", "structure": {"cell": {"a": 5.733, "b": 2.963, "c": 6.323}, "sites": [["Ru", "4c", 0.0114, 0.25, 0.1963], ["Si", "4c", 0.1822, 0.25, 0.5533]], "relaxed_in": "r²SCAN", "starting_structure": "a calculated one from the Alexandria database"}, "values": {"sites": {"Ru": {"Vzz_1e21_V_per_m2": 5.91, "asymmetry": 0.62, "Vzz_axis": "along b", "isotope": "101Ru", "quadrupole_coupling_size_MHz": 65.7, "highest_NQR_line_MHz": 18.5}, "Si": {"Vzz_1e21_V_per_m2": -3.58, "asymmetry": 0.93}}}, "ground_state": {"method": "r²SCAN", "program": "dft", "energy_above_hull_meV_per_atom": 83, "magnetic_order": "none"}, "notes_on_the_results": {"notes": ["By Löwdin's projections, Ru's d orbitals hold 7.47 electrons, and dxy + dx²−y² − (dxz + dyz)/2 − dz² is +0.11, with z along the axis of Vzz. These counts move charge from anions to cations, so they compare only between sites with like neighbours, and to about 0.03 electron. A positive imbalance makes Vzz more positive, but uneven p orbitals, which aren't counted, often outweigh it.", "At Si, a coarser mesh of k-points may change the gradient by up to a quarter, or by 0.04 × 10²¹ V/m² where it is small.", "Where the asymmetry is near 1, Vzz's sign and axis say little.", "The remaining notes are on the crystal's structure and ground state.", "The crystal lies 83 meV per atom above another structure of this formula, one from the Materials Project in space group P2_13."]}, "run_times": {"this_property": ["r²SCAN single point with electric field gradients, 2 runs (8 atoms): 10 s (1,680 k-points) and 13 s (3,420 k-points) on 16 vCPUs (AMD EPYC).", "r²SCAN single point (8 atoms, 840 k-points): 24 s on 4 vCPUs (AMD EPYC).", "Together these used 7.7 vCPU-minutes."]}}